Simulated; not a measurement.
{"formula": "BaMg2Bi2", "space_group": "P-3m1", "property": "point defect", "of": {"defect": "Al on Mg's site"}, "method": {"name": "HSE06 supercell at one k-point, with the atoms held where r²SCAN+rVV10 left them after a search in PBEsol, and corrected for its size", "program": "VASP 6.6.1, with our DFT code for the band gap and the permittivities, and pydefect 0.10.1 for the correction", "known_error": "Twenty donors' levels were 0.13 eV from measured ones on average, but the eight deeper than 0.1 eV were 0.3 off and the worst 1.2."}, "notes": ["Charges from +1 to −1 were calculated, in a supercell of 50 atoms whose images lie 11.8 Å apart. There, at one mean-value k-point, away from Γ, VASP relaxed eight defect structures with PBEsol, and then, with r²SCAN+rVV10, the best at each charge that the defect held. A relaxation stops, often at its first step in the second functional, once it is predicted to gain under 4 meV more in the first or 8 meV in the second, and that gain is counted. One that runs out of steps may have up to 50 meV left. The size correction (after Kumagai and Oba) uses a static permittivity of 15.5 to 17.2 by axis.", "Only the nearest neighbours are listed, so longer bonds may be left out.", "The remaining notes are on the crystal's structure and ground state.", "The ground state's two gaps alone don't show whether spin–orbit coupling has inverted the bands.", "Without spin–orbit coupling, the gap in r²SCAN+rVV10 of a compound of Pb, Bi or Po can be far wider than the real one, as it is in PbTe and Bi₂Te₃.", "With spin–orbit coupling a gap in r²SCAN+rVV10 is usually too narrow, unless the bands are inverted, so it needn't be nearer the real one than the gap without."], "caution": "Some of these results are doubtful; see the notes after them.", "structure": {"cell": {"a": 4.864, "c": 8.247}, "sites": [["Ba", "1a", 0, 0, 0], ["Mg", "2d", "1/3", "2/3", 0.3778], ["Bi", "2d", "1/3", "2/3", 0.7357]], "relaxed_in": "r²SCAN+rVV10", "starting_structure": "a measured one from the Crystallography Open Database"}, "values": {"host_band_gap_eV": 1.12, "stable_charges": [1, 0], "transition_levels": [{"charges": "+1/0", "above_valence_band_eV": null, "below_conduction_band_eV": null}]}, "ground_state": {"method": "r²SCAN+rVV10", "program": "our DFT code", "energy_above_hull_meV_per_atom": 0, "magnetic_order": "none"}, "notes_on_the_results": {"notes": ["VASP then ran HSE06 on two of the defect's structures and on the perfect cell, with the atoms held. Those are the states that were stable in r²SCAN or might become so, and the hybrid hasn't tested any other charge. The valence-band top is the perfect cell's highest level, moved by r²SCAN's step from its k-point to the true top, and the gap of 1.1 eV is HSE06's by our DFT code. These values leave out spin–orbit coupling, which narrows the ground state's gap by 0.59 eV.", "A carrier is widely spread in the hybrid. In so small a cell its exchange with itself and the size correction then make its level too deep, so that isn't settled.", "As the Fermi level rises through the gap, the defect's charge goes from +1 to 0. (+1/0) isn't settled, and came out 1.06 eV above the valence-band top and 0.07 eV below the conduction-band bottom. No negative state was found to be stable in the gap.", "Counting from the valence-band top, the study from r²SCAN+rVV10's energies, in the same gap, has (+1/0) shallow, under 0.01 eV from the conduction-band bottom by a hydrogen-like model.", "At a charge of +1, it has 4 Bi at 2.82 to 2.86 Å and 3 Mg at 3.52 Å, where Mg had 4 Bi at 2.96 Å and 3 Mg at 3.46 Å. At a charge of 0, with one unpaired electron, it has 4 Bi at 2.86 to 2.89 Å and 3 Mg at 3.50 to 3.53 Å, where Mg had 4 Bi at 2.96 Å and 3 Mg at 3.46 Å.", "At a charge of 0 a carrier has a wide orbital, which in so small a cell gains up to 0.08 eV too much by exchange with itself, so it may be bound that much less.", "At a charge of −1 the extra electrons spread widely from each of the search's usual starting structures that settled in PBEsol, whose conduction band lies too low. So four distorted starting structures were relaxed again at a k-point where that band lies 0.18 eV higher. None gave a settled structure with those electrons localised in the gap. A DX centre isn't ruled out."]}, "run_times": {"this_property": ["Our DFT code, r²SCAN single point, 2 runs (5 atoms): 4 s (75 k-points) and 6 s (288 k-points) on 4 vCPUs (AMD EPYC).", "Our DFT code, r²SCAN single point with band energies, 4 runs (5 atoms): from 5 s (75 k-points, bands at 12 k-points) to 8 s (75 k-points, bands at 68 k-points) on 4 vCPUs (AMD EPYC), summing to 26 s.", "Our DFT code, HSE06 single point with band energies (5 atoms, 144 k-points, bands at 2 k-points): 38 s on 16 vCPUs (AMD EPYC).", "Our DFT code, r²SCAN DFPT Γ-point phonons, permittivity and Born charges with their ground state (5 atoms, 196 k-points, 847-point k-mesh for the density and further k-points of its own for the field's response): 57 s on 16 vCPUs (AMD EPYC).", "pydefect, finite-size charge corrections, 8 runs: 2 s each on 4 vCPUs, summing to 16 s.", "Its runs, timed or not, include those on the perfect crystal, and the semilocal search for the defect's structures."]}}